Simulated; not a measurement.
{"formula": "YBiO2F2", "space_group": "P-4m2", "property": "refractive index and optical absorption", "method": {"name": "r²SCAN by independent particles, moved to HSE06's gap, without excitons, local fields, phonons or spin–orbit coupling", "program": "dft", "known_error": "In our tests on 54 crystals with direct gaps over 1.2 eV, it missed the refractive index measured below the gap by 3% on average, while Abbe numbers were about a quarter too high, and absorption near the edge was often only half the measured."}, "notes": ["If p, d or f levels of Bi form a band edge, spin–orbit coupling mixes them, which can shrink the spread between polarisations.", "The onsets share the error of HSE06's gap. In our tests on 56 compounds of Tl, Pb or Bi, HSE06 without spin–orbit coupling missed the measured gap by 0.5 eV on average, and was usually too wide.", "The remaining notes are on the crystal's structure and ground state.", "With spin–orbit coupling a gap in r²SCAN is usually too narrow, so it needn't be nearer the real one than the gap without."], "caution": "Some of these results are doubtful; see the notes after them.", "structure": {"cell": {"a": 3.885, "c": 5.583}, "sites": [["Y", "1a", 0, 0, 0], ["Bi", "1c", 0.5, 0.5, 0.5], ["O", "2g", 0, 0.5, 0.2565], ["F", "2g", 0, 0.5, 0.7847]], "relaxed_in": "r²SCAN", "starting_structure": "a calculated one from the Materials Project"}, "values": {"refractive_index_at_long_wavelengths": 2.04, "electronic_permittivity": 4.15, "refractive_index_at_589_nm": 2.09, "refractive_index_at_589_nm_by_polarisation": {"across c": 2.09, "along c": 2.1}, "birefringence_at_long_wavelengths": 0.009, "birefringence_at_589_nm": 0.009, "abbe_number": 26, "onset_of_direct_absorption_at_1_per_μm_eV": 4.42, "onset_above_band_gap_eV": 1.19, "onset_of_direct_absorption_at_10_per_μm_eV": 5.07, "direct_absorption_at_589_nm_per_μm": 0, "efficiency_of_an_ideal_solar_cell_0.5_μm_thick_by_direct_absorption_percent": 0.0}, "ground_state": {"method": "r²SCAN", "program": "dft", "energy_above_hull_meV_per_atom": 100, "magnetic_order": "none"}, "notes_on_the_results": {"notes": ["Every transition is moved up by 0.78 eV, which makes the least direct gap 4.40 eV, as in HSE06. The band gap in HSE06 is 3.23 eV, and without phonons nothing is absorbed between the two.", "The transition across r²SCAN's least direct gap, at Z, is allowed: its Kane energy 2|p|²/m is 1.61 eV, as a mean over polarisations (0.00 across c and 4.8 along c).", "Some polarisation reaches 1 per μm at 4.40 eV, and at 4.61 eV all of them do, a spread of 0.21 eV. By axis, it is first reached at 4.61 eV across c and 4.40 eV along c.", "Up to 11 eV, the mean ε₂, smoothed by 0.1 eV, has peaks of 5.0 at 5.4 eV, 6.6 at 7.5 eV and 5.3 at 8.5 eV.", "Spin–orbit coupling, which is left out, narrows the least direct gap by 0.56 eV, and may move the onsets by as much. A solar cell's efficiency could be far from this one.", "The remaining notes are on the crystal's structure and ground state.", "Without spin–orbit coupling, a wide gap in r²SCAN of an oxide of Bi is typically within about 10% of the measured edge of absorption."]}, "run_times": {"this_property": ["HSE06 single point with band energies (6 atoms, 108 k-points, bands at 2 k-points): 10 s on 16 vCPUs (AMD EPYC).", "r²SCAN single point with independent-particle optics (6 atoms, 245 k-points, 50 bands, k·p interpolation between the k-points): 20 s on 4 vCPUs (AMD EPYC).", "r²SCAN single point with independent-particle optics (6 atoms, 245 k-points, 1 k-point for the optics, 17 empty bands): 8 s on 4 vCPUs (AMD EPYC).", "Together these used 4.5 vCPU-minutes."]}}